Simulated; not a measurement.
{"formula": "Ac2O2(CN2)", "space_group": "P-3m1", "property": "electric field gradients and quadrupole couplings", "method": {"name": "r²SCAN", "program": "dft", "known_error": "In our tests on 74 crystals, 83 quadrupole couplings of various elements lay typically 10% from the measured ones, and within 25% four times in five, though small ones can be far off."}, "notes": ["The gradients are for atoms at rest. Vzz is the tensor's principal value of largest size. A coupling is the size of eQVzz/h, for the isotope's tabulated quadrupole moment Q (Stone, IAEA, INDC(NDS)-0833, 2021).", "We haven't compared a gradient at Ac with measurement, so the known error doesn't cover it.", "The values leave out spin–orbit coupling.", "The remaining notes are on the crystal's structure and ground state.", "The gap in r²SCAN is typically 20 to 30% too narrow, by our tests."], "structure": {"cell": {"a": 4.161, "c": 8.562}, "sites": [["Ac", "2d", "1/3", "2/3", 0.3141], ["C", "1a", 0, 0, 0], ["O", "2d", "1/3", "2/3", 0.6039], ["N", "2c", 0, 0, 0.1437]], "relaxed_in": "r²SCAN", "starting_structure": "a calculated one, made by putting other elements into a structure from the Materials Project or the Crystallography Open Database and relaxing it with the learned potential PET-OMat"}, "values": {"sites": {"Ac": {"Vzz_1e21_V_per_m2": 20.3, "asymmetry": 0.0}, "C": {"Vzz_1e21_V_per_m2": -4.02, "asymmetry": 0.0}, "O": {"Vzz_1e21_V_per_m2": -0.37, "asymmetry": 0.0, "isotope": "17O", "quadrupole_coupling_size_MHz": 0.228, "highest_NQR_line_MHz": 0.068}, "N": {"Vzz_1e21_V_per_m2": 1.35, "asymmetry": 0.0, "Vzz_axis": "along c (towards a neighbouring C)", "isotope": "14N", "quadrupole_coupling_size_MHz": 0.668, "highest_NQR_line_MHz": 0.501}}}, "ground_state": {"method": "r²SCAN", "program": "dft", "energy_above_hull_meV_per_atom": 0, "magnetic_order": "none"}, "notes_on_the_results": {"notes": ["By Löwdin's projections, N's p orbital along the axis of Vzz holds 1.31 electrons, and the two across it 1.39 each on average. These counts move charge from anions to cations, so they compare only between sites with like neighbours, and to about 0.03 electron. In our tests an imbalance of under 0.2 electron followed the gradient poorly."]}, "run_times": {"this_property": ["r²SCAN single point with electric field gradients (7 atoms, 375 k-points): 16 s on 4 vCPUs (Intel Xeon).", "r²SCAN single point (7 atoms, 375 k-points): 14 s on 4 vCPUs (Intel Xeon).", "Together these used 2.0 vCPU-minutes."]}}